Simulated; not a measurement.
{"series": "dissociative adsorption, as the site's atoms change (reaction: SiH₃CH₃(g) → SiH₂CH₃* + H*; crystal: Si; face: (001)-2×1; cover of the other sites: none; site: neighbouring atoms of two dimers in one row)", "what_changes": "the site's atoms", "about": "These values are gathered from the members' own records, and the series may have further members that aren't given here. A pair of members is compared in the methods that have both. The methods disagree on it if two put it in opposite orders, each by more than any stated margin, and it's otherwise too close to tell if one is within that margin. Signs are counted likewise. A percentage is null where the mean size is within the margin. Agreement between methods doesn't show that they're right.", "quantities": [{"quantity": "the barrier from the lowest earlier minimum on the surface to the saddle, in eV", "methods_and_checks": ["Plane-wave PAW DFT on slabs in the DFT code, with no zero-point terms. A learned potential proposed the structures, r²SCAN+rVV10 converged them, and any other method is a single point on those. This sort of step missed our check against measurements. Against 3 measured activation energies of hydrides' and HCl's sticking on Si(001) and Ge(001), with zero-point terms added and the lowest of our mechanisms for each, r²SCAN+rVV10 was off by 0.33 eV on average (98% of their mean size), and too low in each. On the same structures the error was 0.26 eV (77%) in HSE06-D3(BJ), 0.21 eV (62%) in rev-vdW-DF2, 0.19 eV (57%) in RPBE. An apparent activation energy of sticking is only a rough measure of the saddle's energy from the gas. RPBE has no dispersion term, so can put a state that dispersion binds, as it does a large adsorbed molecule, far too high. The methods' agreement is therefore also counted without it."], "members": [{"member": "at neighbouring atoms of two dimers in one row (bare Ge and bare Ge)", "note": "Its own record lists a doubt.", "r²SCAN+rVV10": 0.58, "HSE06-D3(BJ)": 0.67, "rev-vdW-DF2": 0.61, "RPBE": 0.67}, {"member": "at neighbouring atoms of two dimers in one row (bare Si and bare Ge)", "note": "Its own record lists a doubt.", "r²SCAN+rVV10": 0.54, "HSE06-D3(BJ)": 0.62, "rev-vdW-DF2": 0.55, "RPBE": 0.59}, {"member": "at neighbouring atoms of two dimers in one row (bare Si and bare Si)", "note": "Its own record lists a doubt.", "r²SCAN+rVV10": 0.51, "HSE06-D3(BJ)": 0.58, "rev-vdW-DF2": 0.47, "RPBE": 0.34}], "agreement": {"margin": 0.03, "all methods but RPBE": {"on_each_member's_sign": {"agree": 3, "disagree": 0}, "on_each_pair's_order": {"agree": 2, "disagree": 0, "too_close_to_tell": 1}}, "all methods": {"on_each_member's_sign": {"agree": 3, "disagree": 0}, "on_each_pair's_order": {"agree": 2, "disagree": 0, "too_close_to_tell": 1}}, "HSE06-D3(BJ) against r²SCAN+rVV10": {"on_each_member's_sign": {"agree": 3, "disagree": 0}, "on_each_pair's_order": {"agree": 2, "disagree": 0, "too_close_to_tell": 1}, "mean_difference": 0.08, "mean_absolute_difference_as_percent_of_the_mean_size": 14.7, "mean_absolute_difference_in_changes_between_members_as_percent_of_their_mean_size": 28.6}, "rev-vdW-DF2 against r²SCAN+rVV10": {"on_each_member's_sign": {"agree": 3, "disagree": 0}, "on_each_pair's_order": {"agree": 2, "disagree": 0, "too_close_to_tell": 1}, "mean_difference": 0.0, "mean_absolute_difference_as_percent_of_the_mean_size": 4.9, "mean_absolute_difference_in_changes_between_members_as_percent_of_their_mean_size": 100.0}, "RPBE against r²SCAN+rVV10": {"on_each_member's_sign": {"agree": 3, "disagree": 0}, "on_each_pair's_order": {"agree": 2, "disagree": 0, "too_close_to_tell": 1}, "mean_difference": -0.01, "mean_absolute_difference_as_percent_of_the_mean_size": 19.0, "mean_absolute_difference_in_changes_between_members_as_percent_of_their_mean_size": 371.4}}}, {"quantity": "the largest rise on the whole way from the reactants to the products, any desorption included, in eV", "methods_and_checks": ["Plane-wave PAW DFT on slabs in the DFT code, with no zero-point terms. A learned potential proposed the structures, r²SCAN+rVV10 converged them, and any other method is a single point on those. This sort of step missed our check against measurements. Against 3 measured activation energies of hydrides' and HCl's sticking on Si(001) and Ge(001), with zero-point terms added and the lowest of our mechanisms for each, r²SCAN+rVV10 was off by 0.33 eV on average (98% of their mean size), and too low in each. On the same structures the error was 0.26 eV (77%) in HSE06-D3(BJ), 0.21 eV (62%) in rev-vdW-DF2, 0.19 eV (57%) in RPBE. An apparent activation energy of sticking is only a rough measure of the saddle's energy from the gas. RPBE has no dispersion term, so can put a state that dispersion binds, as it does a large adsorbed molecule, far too high. The methods' agreement is therefore also counted without it."], "members": [{"member": "at neighbouring atoms of two dimers in one row (bare Ge and bare Ge)", "note": "Its own record lists a doubt.", "r²SCAN+rVV10": 0.58, "HSE06-D3(BJ)": 0.67, "rev-vdW-DF2": 0.61, "RPBE": 0.73}, {"member": "at neighbouring atoms of two dimers in one row (bare Si and bare Ge)", "note": "Its own record lists a doubt.", "r²SCAN+rVV10": 0.54, "HSE06-D3(BJ)": 0.62, "rev-vdW-DF2": 0.55, "RPBE": 0.59}, {"member": "at neighbouring atoms of two dimers in one row (bare Si and bare Si)", "note": "Its own record lists a doubt.", "r²SCAN+rVV10": 0.51, "HSE06-D3(BJ)": 0.58, "rev-vdW-DF2": 0.47, "RPBE": 0.41}], "agreement": {"margin": 0.03, "all methods but RPBE": {"on_each_member's_sign": {"agree": 3, "disagree": 0}, "on_each_pair's_order": {"agree": 2, "disagree": 0, "too_close_to_tell": 1}}, "all methods": {"on_each_member's_sign": {"agree": 3, "disagree": 0}, "on_each_pair's_order": {"agree": 2, "disagree": 0, "too_close_to_tell": 1}}, "HSE06-D3(BJ) against r²SCAN+rVV10": {"on_each_member's_sign": {"agree": 3, "disagree": 0}, "on_each_pair's_order": {"agree": 2, "disagree": 0, "too_close_to_tell": 1}, "mean_difference": 0.08, "mean_absolute_difference_as_percent_of_the_mean_size": 14.7, "mean_absolute_difference_in_changes_between_members_as_percent_of_their_mean_size": 28.6}, "rev-vdW-DF2 against r²SCAN+rVV10": {"on_each_member's_sign": {"agree": 3, "disagree": 0}, "on_each_pair's_order": {"agree": 2, "disagree": 0, "too_close_to_tell": 1}, "mean_difference": 0.0, "mean_absolute_difference_as_percent_of_the_mean_size": 4.9, "mean_absolute_difference_in_changes_between_members_as_percent_of_their_mean_size": 100.0}, "RPBE against r²SCAN+rVV10": {"on_each_member's_sign": {"agree": 3, "disagree": 0}, "on_each_pair's_order": {"agree": 2, "disagree": 0, "too_close_to_tell": 1}, "mean_difference": 0.0333, "mean_absolute_difference_as_percent_of_the_mean_size": 18.4, "mean_absolute_difference_in_changes_between_members_as_percent_of_their_mean_size": 357.1}}}, {"quantity": "the saddle's energy from the gas, in eV", "methods_and_checks": ["Plane-wave PAW DFT on slabs in the DFT code, with no zero-point terms. A learned potential proposed the structures, r²SCAN+rVV10 converged them, and any other method is a single point on those. This sort of step missed our check against measurements. Against 3 measured activation energies of hydrides' and HCl's sticking on Si(001) and Ge(001), with zero-point terms added and the lowest of our mechanisms for each, r²SCAN+rVV10 was off by 0.33 eV on average (98% of their mean size), and too low in each. On the same structures the error was 0.26 eV (77%) in HSE06-D3(BJ), 0.21 eV (62%) in rev-vdW-DF2, 0.19 eV (57%) in RPBE. An apparent activation energy of sticking is only a rough measure of the saddle's energy from the gas. RPBE has no dispersion term, so can put a state that dispersion binds, as it does a large adsorbed molecule, far too high. The methods' agreement is therefore also counted without it."], "members": [{"member": "at neighbouring atoms of two dimers in one row (bare Ge and bare Ge)", "note": "Its own record lists a doubt.", "r²SCAN+rVV10": 0.08, "HSE06-D3(BJ)": 0.06, "rev-vdW-DF2": 0.17, "RPBE": 0.73}, {"member": "at neighbouring atoms of two dimers in one row (bare Si and bare Ge)", "note": "Its own record lists a doubt.", "r²SCAN+rVV10": -0.03, "HSE06-D3(BJ)": -0.05, "rev-vdW-DF2": 0.05, "RPBE": 0.59}, {"member": "at neighbouring atoms of two dimers in one row (bare Si and bare Si)", "note": "Its own record lists a doubt.", "r²SCAN+rVV10": -0.1, "HSE06-D3(BJ)": -0.16, "rev-vdW-DF2": -0.08, "RPBE": 0.41}], "agreement": {"margin": 0.03, "all methods but RPBE": {"on_each_member's_sign": {"agree": 2, "disagree": 1}, "on_each_pair's_order": {"agree": 3, "disagree": 0}}, "all methods": {"on_each_member's_sign": {"agree": 1, "disagree": 2}, "on_each_pair's_order": {"agree": 3, "disagree": 0}}, "HSE06-D3(BJ) against r²SCAN+rVV10": {"on_each_member's_sign": {"agree": 2, "disagree": 0, "too_close_to_tell": 1}, "on_each_pair's_order": {"agree": 3, "disagree": 0}, "mean_difference": -0.0333, "mean_absolute_difference_as_percent_of_the_mean_size": 47.6, "mean_absolute_difference_in_changes_between_members_as_percent_of_their_mean_size": 22.2}, "rev-vdW-DF2 against r²SCAN+rVV10": {"on_each_member's_sign": {"agree": 2, "disagree": 0, "too_close_to_tell": 1}, "on_each_pair's_order": {"agree": 3, "disagree": 0}, "mean_difference": 0.0633, "mean_absolute_difference_as_percent_of_the_mean_size": 90.5, "mean_absolute_difference_in_changes_between_members_as_percent_of_their_mean_size": 38.9}, "RPBE against r²SCAN+rVV10": {"on_each_member's_sign": {"agree": 1, "disagree": 1, "too_close_to_tell": 1}, "on_each_pair's_order": {"agree": 3, "disagree": 0}, "mean_difference": 0.593, "mean_absolute_difference_as_percent_of_the_mean_size": 847.6, "mean_absolute_difference_in_changes_between_members_as_percent_of_their_mean_size": 77.8}}}, {"quantity": "the adsorption energy, in eV", "methods_and_checks": ["Plane-wave PAW DFT on slabs in the DFT code, with no zero-point terms. A learned potential proposed the structures, r²SCAN+rVV10 converged them, and any other method is a single point on those. This sort of step missed our check against measurements. Against 3 measured activation energies of hydrides' and HCl's sticking on Si(001) and Ge(001), with zero-point terms added and the lowest of our mechanisms for each, r²SCAN+rVV10 was off by 0.33 eV on average (98% of their mean size), and too low in each. On the same structures the error was 0.26 eV (77%) in HSE06-D3(BJ), 0.21 eV (62%) in rev-vdW-DF2, 0.19 eV (57%) in RPBE. An apparent activation energy of sticking is only a rough measure of the saddle's energy from the gas. RPBE has no dispersion term, so can put a state that dispersion binds, as it does a large adsorbed molecule, far too high. The methods' agreement is therefore also counted without it."], "members": [{"member": "at neighbouring atoms of two dimers in one row (bare Ge and bare Ge)", "note": "Its own record lists a doubt.", "r²SCAN+rVV10": -0.49, "HSE06-D3(BJ)": -0.61, "rev-vdW-DF2": -0.44, "RPBE": 0.06}, {"member": "at neighbouring atoms of two dimers in one row (bare Si and bare Ge)", "note": "Its own record lists a doubt.", "r²SCAN+rVV10": -0.57, "HSE06-D3(BJ)": -0.67, "rev-vdW-DF2": -0.5, "RPBE": 0.0}, {"member": "at neighbouring atoms of two dimers in one row (bare Si and bare Si)", "note": "Its own record lists a doubt.", "r²SCAN+rVV10": -0.61, "HSE06-D3(BJ)": -0.74, "rev-vdW-DF2": -0.55, "RPBE": 0.08}], "agreement": {"margin": 0.03, "all methods but RPBE": {"on_each_member's_sign": {"agree": 3, "disagree": 0}, "on_each_pair's_order": {"agree": 3, "disagree": 0}}, "all methods": {"on_each_member's_sign": {"agree": 0, "disagree": 2, "too_close_to_tell": 1}, "on_each_pair's_order": {"agree": 1, "disagree": 1, "too_close_to_tell": 1}}, "HSE06-D3(BJ) against r²SCAN+rVV10": {"on_each_member's_sign": {"agree": 3, "disagree": 0}, "on_each_pair's_order": {"agree": 3, "disagree": 0}, "mean_difference": -0.117, "mean_absolute_difference_as_percent_of_the_mean_size": 21.0, "mean_absolute_difference_in_changes_between_members_as_percent_of_their_mean_size": 25.0}, "rev-vdW-DF2 against r²SCAN+rVV10": {"on_each_member's_sign": {"agree": 3, "disagree": 0}, "on_each_pair's_order": {"agree": 3, "disagree": 0}, "mean_difference": 0.06, "mean_absolute_difference_as_percent_of_the_mean_size": 10.8, "mean_absolute_difference_in_changes_between_members_as_percent_of_their_mean_size": 16.7}, "RPBE against r²SCAN+rVV10": {"on_each_member's_sign": {"agree": 0, "disagree": 2, "too_close_to_tell": 1}, "on_each_pair's_order": {"agree": 1, "disagree": 1, "too_close_to_tell": 1}, "mean_difference": 0.603, "mean_absolute_difference_as_percent_of_the_mean_size": 108.4, "mean_absolute_difference_in_changes_between_members_as_percent_of_their_mean_size": 116.7}}}, {"quantity": "the reaction energy, in eV", "methods_and_checks": ["Plane-wave PAW DFT on slabs in the DFT code, with no zero-point terms. A learned potential proposed the structures, r²SCAN+rVV10 converged them, and any other method is a single point on those. This sort of step missed our check against measurements. Against 3 measured activation energies of hydrides' and HCl's sticking on Si(001) and Ge(001), with zero-point terms added and the lowest of our mechanisms for each, r²SCAN+rVV10 was off by 0.33 eV on average (98% of their mean size), and too low in each. On the same structures the error was 0.26 eV (77%) in HSE06-D3(BJ), 0.21 eV (62%) in rev-vdW-DF2, 0.19 eV (57%) in RPBE. An apparent activation energy of sticking is only a rough measure of the saddle's energy from the gas. RPBE has no dispersion term, so can put a state that dispersion binds, as it does a large adsorbed molecule, far too high. The methods' agreement is therefore also counted without it."], "members": [{"member": "at neighbouring atoms of two dimers in one row (bare Ge and bare Ge)", "note": "Its own record lists a doubt.", "r²SCAN+rVV10": -1.65, "HSE06-D3(BJ)": -1.69, "rev-vdW-DF2": -1.15, "RPBE": -0.6}, {"member": "at neighbouring atoms of two dimers in one row (bare Si and bare Ge)", "note": "Its own record lists a doubt.", "r²SCAN+rVV10": -1.94, "HSE06-D3(BJ)": -1.98, "rev-vdW-DF2": -1.47, "RPBE": -0.93}, {"member": "at neighbouring atoms of two dimers in one row (bare Si and bare Si)", "note": "Its own record lists a doubt.", "r²SCAN+rVV10": -2.19, "HSE06-D3(BJ)": -2.21, "rev-vdW-DF2": -1.79, "RPBE": -1.37}], "agreement": {"margin": 0.03, "all methods but RPBE": {"on_each_member's_sign": {"agree": 3, "disagree": 0}, "on_each_pair's_order": {"agree": 3, "disagree": 0}}, "all methods": {"on_each_member's_sign": {"agree": 3, "disagree": 0}, "on_each_pair's_order": {"agree": 3, "disagree": 0}}, "HSE06-D3(BJ) against r²SCAN+rVV10": {"on_each_member's_sign": {"agree": 3, "disagree": 0}, "on_each_pair's_order": {"agree": 3, "disagree": 0}, "mean_difference": -0.0333, "mean_absolute_difference_as_percent_of_the_mean_size": 1.7, "mean_absolute_difference_in_changes_between_members_as_percent_of_their_mean_size": 3.7}, "rev-vdW-DF2 against r²SCAN+rVV10": {"on_each_member's_sign": {"agree": 3, "disagree": 0}, "on_each_pair's_order": {"agree": 3, "disagree": 0}, "mean_difference": 0.457, "mean_absolute_difference_as_percent_of_the_mean_size": 23.7, "mean_absolute_difference_in_changes_between_members_as_percent_of_their_mean_size": 18.5}, "RPBE against r²SCAN+rVV10": {"on_each_member's_sign": {"agree": 3, "disagree": 0}, "on_each_pair's_order": {"agree": 3, "disagree": 0}, "mean_difference": 0.96, "mean_absolute_difference_as_percent_of_the_mean_size": 49.8, "mean_absolute_difference_in_changes_between_members_as_percent_of_their_mean_size": 42.6}}}]}